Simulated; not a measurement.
{"material": "amorphous Si₆₂Na₂₅Al₁₃ oxide", "family": "silicate glasses and oxynitrides", "design": {"base": "Si", "second": "Al", "second_percent": 13, "third": "Na", "third_percent": 25, "fourth": null, "fourth_percent": 0, "nitrogen": 0}, "nominal_atomic_percent": {"Al": 5.08, "Na": 9.77, "O": 60.94, "Si": 24.22}, "method": "One cell of this glass, which learned potentials quenched from the melt and DFT then relaxed. One cell's values scatter about the glass's. Springs kept the hot anions from pairing. So fast a quench leaves more disorder than a real glass has, and the composition may really crystallise or unmix. VASP then calculated the cells in r²SCAN+rVV10 at one k-point, without spin. A cell counts as relaxed if no force is over 0.15 eV/Å. A learned potential proposes how the ions follow a strain or a field, and directions in which it slides are pinned. That can leave one cell's modulus a fifth too high. The moduli are Voigt's averages, an upper bound. Neighbours are counted within 1.32 times the cation's usual distance to its three nearest anions, and their means are over the cations. The mean bond length averages each kind of bond's median. The formation energy is from the elements' crystals and molecules, whose runs had their own cutoff and k-meshes, with no correction. The electrons' responses are plain r²SCAN's. The spectrum is of independent electrons on a finer mesh, with the empty bands raised by HSE06's shift. Tauc's line is fitted where α is 30,000 to 200,000 per cm, and no gap is given where it ends well below the cells' lowest transitions. The index is at 633 nm, from ε∞ in a finite field, with that spectrum's dispersion.", "check_against_measurements": {"summary": "Against measurements on dense films and bulk glasses of oxides and oxynitrides, this method's mean error, and its root-mean-square error in a change, were: density 1% low and 5% (45 cases); Young's modulus 18% low and 21% (29 cases); index 1% high and 3% (34 cases); dielectric constant κ 3% low and 37% (76 cases); Tauc gap 13% low and 23% (31 cases, and 1 with no value). Over amorphous materials of all sorts, they were 1% high and 2% for 50 bond lengths, and 1% high and 13% for 53 coordination numbers. No formation energy or thermal conductivity was compared.", "properties": {"density": {"bar": "met", "least_change_taken_as_resolved": "12%"}, "Young's modulus": {"bar": "missed, with an error in a change of 21% (23% among films), against a bar of 11% and 64% for predicting no change", "least_change_taken_as_resolved": "26%"}, "refractive index": {"bar": "missed, with an error in a change of 4.1% among films, against a bar of 3.5% and 19% for predicting no change", "least_change_taken_as_resolved": "7%"}, "dielectric constant κ": {"bar": "missed, with an error in a change of 37% (45% among films), against a bar of 15% and 90% for predicting no change", "least_change_taken_as_resolved": "57%"}, "Tauc gap": {"bar": "missed, with an error in a change of 23%, against a bar of 9% and 39% for predicting no change", "least_change_taken_as_resolved": "26%"}, "mean bond length": {"bar": "missed, with an error in a change of 2.7% among films, against a bar of 2% and 22% for predicting no change", "least_change_taken_as_resolved": "4%"}, "mean coordination number": {"bar": "missed, with an error in a change of 13% (15% among films), against a bar of 10% and 69% for predicting no change", "least_change_taken_as_resolved": "17%"}}}, "atoms_in_the_cell": {"Al": 4, "Na": 10, "O": 59, "Si": 24}, "density_g_per_cm3": 2.315, "youngs_modulus_gpa": 51.825, "mean_coordination": 4.263, "mean_bond_length_angstrom": 1.897, "formation_energy_ev_per_atom": -2.872, "bulk_modulus_gpa": 26.117, "shear_modulus_gpa": 22.161, "failures": [], "structure_from_the_learned_potential": {"cubic_cell_side_angstrom": 11.268, "positions_angstrom": {"Al": [[10.251, 4.773, 4.136], [4.915, 0.53, 0.407], [10.28, 10.599, 1.936], [3.776, 8.453, 8.089]], "Na": [[9.215, 3.512, 7.602], [1.169, 3.932, 8.854], [4.744, 4.398, 1.066], [9.162, 8.252, 9.182], [8.577, 1.396, 10.747], [6.818, 5.581, 9.284], [3.693, 0.84, 7.561], [10.895, 1.945, 5.079], [6.902, 7.88, 6.664], [10.818, 7.459, 3.12]], "O": [[10.61, 0.311, 0.511], [0.742, 5.451, 1.67], [3.066, 5.35, 8.462], [6.534, 0.592, 8.682], [4.718, 10.125, 0.992], [8.422, 9.64, 7.506], [11.258, 9.145, 1.725], [3.271, 9.7, 3.346], [10.107, 11.15, 5.943], [4.766, 9.915, 8.002], [8.416, 1.185, 7.099], [9.242, 5.805, 3.143], [7.133, 5.593, 6.983], [1.394, 0.075, 7.358], [8.993, 6.112, 9.481], [7.203, 8.13, 3.568], [0.806, 9.646, 5.253], [3.446, 7.679, 9.617], [0.107, 2.376, 7.521], [2.495, 5.902, 6.014], [6.521, 3.893, 4.955], [9.152, 3.624, 4.942], [10.832, 11.233, 3.487], [0.444, 7.37, 11.134], [4.44, 0.353, 9.989], [5.94, 0.888, 6.162], [2.032, 3.123, 1.661], [2.291, 7.355, 3.764], [11.263, 3.564, 3.344], [0.216, 5.916, 4.707], [10.253, 0.047, 8.509], [2.341, 4.764, 3.639], [11.107, 4.865, 10.51], [9.597, 9.039, 4.412], [7.783, 3.707, 2.625], [6.624, 3.048, 7.483], [2.443, 8.244, 1.307], [4.56, 7.156, 7.159], [0.958, 1.122, 9.739], [8.846, 5.11, 0.639], [4.25, 1.893, 1.236], [6.706, 0.154, 0.476], [6.764, 6.017, 2.056], [8.62, 10.112, 2.28], [3.075, 11.011, 5.546], [1.143, 9.891, 10.762], [4.925, 5.517, 10.437], [1.962, 0.648, 0.835], [2.38, 8.91, 7.167], [7.347, 10.407, 4.678], [7.474, 1.625, 4.114], [4.711, 7.566, 2.616], [6.297, 9.553, 10.07], [2.351, 5.525, 10.891], [4.664, 4.532, 6.567], [5.111, 0.256, 3.843], [6.772, 8.453, 1.061], [2.718, 1.068, 3.285], [8.964, 3.425, 9.847]], "Si": [[3.56, 6.088, 9.898], [5.51, 10.684, 9.194], [3.547, 11.128, 3.993], [1.254, 4.186, 2.573], [0.313, 0.976, 8.227], [0.806, 0.198, 11.067], [7.755, 3.223, 4.177], [9.408, 4.86, 10.357], [6.286, 4.373, 6.501], [9.189, 10.987, 7.298], [0.837, 5.812, 0.077], [1.893, 10.157, 6.351], [2.741, 1.681, 1.776], [3.742, 5.772, 7.034], [10.668, 10.249, 4.745], [6.311, 7.55, 2.321], [1.053, 8.696, 0.593], [8.171, 9.441, 3.663], [6.863, 1.461, 7.381], [1.837, 6.014, 4.573], [3.216, 8.224, 2.725], [6.212, 9.831, 0.428], [8.192, 5.194, 2.076], [6.47, 0.491, 4.67]]}}, "structure_relaxed_by_dft": {"cubic_cell_side_angstrom": 11.195, "positions_angstrom": {"Al": [[10.139, 4.757, 4.121], [4.883, 0.538, 0.452], [10.19, 10.53, 1.909], [3.732, 8.43, 8.089]], "Na": [[9.158, 3.618, 7.56], [1.244, 3.85, 8.877], [4.88, 4.31, 1.089], [9.549, 7.994, 8.825], [8.53, 1.271, 10.671], [6.831, 5.656, 9.186], [3.669, 0.912, 7.455], [10.807, 1.937, 5.047], [6.84, 7.892, 6.636], [10.76, 7.396, 3.056]], "O": [[10.543, 0.328, 0.501], [0.747, 5.478, 1.709], [3.098, 5.308, 8.46], [6.46, 0.643, 8.64], [4.661, 10.051, 1.006], [8.407, 9.544, 7.491], [11.142, 9.07, 1.647], [3.165, 9.654, 3.283], [10.045, 11.072, 5.91], [4.669, 9.92, 7.938], [8.353, 1.172, 7.047], [9.163, 5.767, 3.076], [7.086, 5.615, 6.861], [1.386, 0.118, 7.308], [9.08, 5.894, 9.234], [7.13, 8.046, 3.545], [0.803, 9.555, 5.241], [3.444, 7.646, 9.617], [0.111, 2.422, 7.457], [2.428, 5.919, 6.046], [6.433, 3.864, 4.855], [9.048, 3.602, 4.914], [10.773, 11.141, 3.455], [0.436, 7.301, 10.975], [4.377, 0.408, 9.965], [5.879, 0.916, 6.119], [1.998, 3.127, 1.659], [2.228, 7.315, 3.752], [11.149, 3.55, 3.325], [0.162, 5.892, 4.715], [10.193, 0.085, 8.479], [2.301, 4.723, 3.694], [11.084, 4.737, 10.519], [9.535, 8.941, 4.393], [7.744, 3.642, 2.544], [6.598, 3.083, 7.404], [2.393, 8.152, 1.267], [4.526, 7.154, 7.141], [0.98, 1.178, 9.683], [8.733, 5.123, 0.542], [4.24, 1.905, 1.298], [6.666, 0.129, 0.483], [6.674, 5.93, 2.033], [8.536, 10.046, 2.281], [3.079, 10.885, 5.538], [1.142, 9.846, 10.641], [4.975, 5.505, 10.414], [1.966, 0.641, 0.856], [2.29, 8.839, 7.221], [7.284, 10.301, 4.701], [7.422, 1.582, 4.057], [4.64, 7.5, 2.609], [6.185, 9.49, 9.98], [2.383, 5.478, 10.877], [4.615, 4.54, 6.481], [5.068, 0.212, 3.802], [6.704, 8.358, 1.033], [2.677, 1.099, 3.322], [8.962, 3.265, 9.818]], "Si": [[3.592, 6.056, 9.895], [5.424, 10.666, 9.14], [3.498, 11.046, 3.975], [1.232, 4.179, 2.592], [0.314, 1.025, 8.177], [0.815, 0.224, 10.991], [7.683, 3.181, 4.107], [9.402, 4.721, 10.259], [6.237, 4.384, 6.399], [9.137, 10.915, 7.271], [0.858, 5.761, 0.1], [1.872, 10.081, 6.352], [2.717, 1.694, 1.803], [3.711, 5.765, 7.015], [10.603, 10.161, 4.717], [6.236, 7.469, 2.3], [1.028, 8.633, 0.526], [8.102, 9.351, 3.657], [6.813, 1.492, 7.333], [1.784, 5.994, 4.595], [3.148, 8.165, 2.695], [6.143, 9.741, 0.413], [8.124, 5.145, 2.005], [6.414, 0.465, 4.643]]}}, "run_times": ["melt and quench on the learned potential PET-MAD-S 1.6 (with VASP's single points, to correct its pressure), 6 runs (97 to 104 atoms): 5,758 to 8,259 s each on 4 vCPUs (AMD EPYC).", "r²SCAN+rVV10 relaxation in VASP, 6 runs (97 to 104 atoms): 707 to 5,984 s each on 16 vCPUs (AMD EPYC, Intel Xeon).", "r²SCAN response to a field in VASP, 4 runs (98 to 104 atoms): 1,152 to 1,561 s each on 16 vCPUs (AMD EPYC).", "r²SCAN+rVV10 force constants in VASP, 4 runs (98 to 104 atoms): 1,080 to 1,692 s each on 16 vCPUs (AMD EPYC).", "r²SCAN+rVV10 elastic constants in VASP, 6 runs (97 to 104 atoms): 1,643 to 2,163 s each on 16 vCPUs (AMD EPYC, Intel Xeon).", "HSE06 levels in VASP, 4 runs (98 to 104 atoms): 97 to 210 s each on 16 vCPUs (AMD EPYC, Intel Xeon).", "r²SCAN optical spectrum in VASP, 4 runs (98 to 104 atoms): 419 to 712 s each on 16 vCPUs (AMD EPYC, Intel Xeon).", "r²SCAN response to a field in VASP (again, by damped steps, as the Born charges had missed their sum rule), 2 runs (98 to 102 atoms): 1,530 to 2,074 s each on 16 vCPUs (AMD EPYC)."]}